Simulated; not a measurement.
{"formula": "CsMnP", "space_group": "P4/nmm", "property": "orbital make-up of the electronic states", "method": {"name": "r²SCAN+rVV10, with Löwdin's projections of the states", "program": "our DFT code", "known_error": "In our tests on 61 crystals, our DFT code and VASP agreed within 0.05 eV on a centre and 1 point on a share nine times in ten, but another choice of orbitals often changes a share by 10 to 60% of itself, and typically moves a centre by 0.1 eV, or by 0.3 for an early metal's d and 0.7 for a metal's p."}, "notes": ["Our DFT code projects the states on free atoms' orbitals, made orthogonal by Löwdin's method, and our own script averages over energy, so counts and shares are approximate.", "A shell's centre is the mean energy of the middle 80% of its filled states, over all its element's atoms, and its marks are the means around their 10% and 90% points. Its count includes its share of the bonds, so a formally empty shell has one too.", "Energies are from the valence-band top, and states are counted down to −12 eV, or −17 for Cs 5p and P 3p. A shell may have gaps between its marks, so its centre is a mean and needn't be a level. Weight in a distant band can pull a mark far out, and the centre too.", "The shares of the highest filled and the lowest empty state are means over any states that are degenerate with them. Those within 0.3 eV can differ, since a flatter band nearby can outweigh that state.", "The empty d shell of Cs isn't projected on, so the other atoms' shares take in part of that weight.", "These states are calculated without spin–orbit coupling, which would split Cs 5p.", "The remaining notes are on the crystal's structure and ground state.", "Without a U, the gap in r²SCAN+rVV10 of a compound with moments on an open d shell can be several times too narrow.", "r²SCAN+rVV10 can choose the wrong magnetic order, or give one to a crystal that really has none."], "caution": "Some of these results are doubtful; see the notes after them.", "values": {"filled_shells": {"Cs 5p": {"electrons_per_atom": 5.9, "centre_eV": -10.13, "lower_mark_eV": -11.0, "upper_mark_eV": -9.4}, "Mn 3d": {"electrons_per_atom": 5.5, "centre_eV": -2.84, "lower_mark_eV": -4.0, "upper_mark_eV": -0.9}, "P 3p": {"electrons_per_atom": 4.6, "centre_eV": -2.45, "lower_mark_eV": -4.3, "upper_mark_eV": -0.6}}, "shares_within_0.3_eV_of_the_valence_band_top_percent": {"P 3p": 52, "Mn 3d": 38, "the rest": 10}, "shares_within_0.3_eV_of_the_conduction_band_bottom_percent": {"Mn 3d": 46, "P 3p": 2, "the rest": 52}, "shares_of_the_highest_filled_state_percent": {"P 3p": 51, "Mn 3d": 45, "the rest": 5}, "shares_of_the_lowest_empty_state_percent": {"Mn 3d": 22, "P 3p": 1, "the rest": 77}}, "structure": {"origin_choice": 2, "cell": {"a": 4.223, "c": 8.854}, "sites": [["Cs", "2c", 0.25, 0.25, 0.3483], ["Mn", "2a", 0.75, 0.25, 0], ["P", "2c", 0.25, 0.25, 0.8519]], "relaxed_in": "r²SCAN+rVV10", "starting_structure": "a calculated one from the Materials Project"}, "ground_state": {"method": "r²SCAN+rVV10", "program": "our DFT code", "energy_above_hull_meV_per_atom": 0, "magnetic_order": "antiferromagnetic"}, "notes_on_the_results": {"notes": ["The highest energy at which Cs 5p holds most of the states is −9.08 eV, and the next band begins 4.25 eV above that.", "The rest of the states lies in shells that aren't named, such as most elements' outer s, or in no orbital, as between the atoms. At the conduction-band bottom it is so large that the named shells are a poor description. Most metals' empty p shells aren't projected on, so their neighbours' counts and shares take in part of that weight.", "The remaining notes are on the crystal's structure and ground state.", "The crystal's relaxation moved far from the starting structure."]}, "run_times": {"this_property": ["Our DFT code, r²SCAN+rVV10 single point with density of states (24 atoms, 147 k-points, 507-point k-mesh for the density of states, spin-polarised): 82 s on 16 vCPUs (AMD EPYC)."]}}